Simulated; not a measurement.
{"property": "XPS core-level shifts at a defect", "host": "zinc-blende GaP", "formula": "GaP", "space_group": "F-43m", "defect": "Te on a site of P next to Zn on a site of Ga", "symbol": "Te_P–Zn_Ga(0)", "charge": 0, "series": ["Core-level shifts of Te in zinc-blende GaP", "Core-level shifts of Zn in zinc-blende GaP", "Core-level shifts of the host's atoms around a guest on a site of P next to Zn on a site of Ga in zinc-blende GaP"], "method": "Every value is calculated by DFT, and not measured, in the plane-wave PAW program VASP 6.6.1. The cell has 216 sites, on a lattice from r²SCAN in our DFT code, with one mean-value k-point, a cutoff of 410 eV, a finer grid for the density than usual and the PAW files Ga_GW, P_GW, Te_GW and Zn. The Ga that gets a hole has Ga_d_GW instead, whose d shell is in the valence, both with the hole and without, but not in the relaxation or the table of atoms. The start is the lowest state of this charge in an earlier search of many sites, shapes and spins, in r²SCAN and HSE06. Its relaxation is in the meta-GGA r²SCAN, as a closed shell. That state's bonds, charges and core levels are used to choose at most three atoms, within 5.5 Å of the defect. On that structure, r²SCAN, the screened hybrid HSE06 and the GGA PBEsol give each one's binding energy as the difference of two total energies (ΔSCF), without and with a whole core hole. Its electron leaves the cell, the valence electrons relax, and the atoms and the other core electrons are held. The hole has no spin, and there is no spin–orbit coupling. Such an energy holds a constant of the PAW file, so only its shift is given, from a reference in the same supercell. Our own code aligns each cell with the perfect one by its far atoms' core levels, and takes out the potential of a charged defect's images, as Kumagai and Oba's point charges (Phys. Rev. B 89, 195205) in the crystal's calculated static permittivity. Bader charges are from critic2, with the smooth valence density summed in the whole density's basins, so they can differ from all-electron ones. The warm-ups start from neutral atoms' density, which in a charged cell draws a harmless warning from VASP's mixer (BRMIX).", "definitions": "A positive shift is to a higher binding energy. It's that between two peaks of one sample, with one Fermi level, in the limit of few defects. A defect that moves the Fermi level also moves all the peaks together, which isn't counted. A charged defect's own potential is counted, with no screening by free carriers or by a nearby defect of the other sign. The initial-state part is from the Kohn–Sham core level in the ground state, and the screening part is the rest, which is negative where the electrons screen the hole better than at the reference. The final state is the one that an SCF with a closed shell reached, and there are no satellites, widths or intensities. Few atoms lie beside a dilute defect, so a shift doesn't show that its peak could be seen. A small v is a vacancy.", "lab_check": "This method missed its lab check, whose mark was a mean miss of 25%. On 36 shifts of a host's atom with one or two known bonds changed, r²SCAN's mean miss was 0.63 eV, or 56% of the measured shifts' mean size (59% in HSE06 and 52% in PBEsol). Of the 34 that were measured at 0.3 eV or more, it gave 33 the right sign and 1 almost no shift, but it gave the smaller shift of Si–H in silicon the wrong sign. All are lines of O, C, Si, Ge or As, so no metal's line was checked, and none was measured at a lone defect in a bulk crystal. They are of the same bond at a surface, at an interface or in a film, where its strain, screening and charge differ. Our shift was too large in 13 of the 14 where our defect was charged (mostly O–H), and too small in 15 of the 22 where it was neutral. On 6 shifts between two forms of a guest, mostly in heavily doped or implanted samples, r²SCAN's mean miss was 2.55 eV (89%), with every sign right. Most of that miss is from two shifts in SiO₂ between forms of opposite charge, which it made about 2.5 times too large.", "known_error": "In our tests in r²SCAN, a cell about twice as large moved 35 shifts at 16 charged defects by a mean 0.02 eV (1.5% of their mean size) and at most 0.08, and 12 shifts at 6 neutral ones by a mean 0.04 eV (6%) and at most 0.15, at a deep defect in silicon. A cutoff of 600 eV with harder PAW files for the light elements moved 20 shifts by a mean 0.01 eV (0.7%). Like atoms' core levels in the perfect cells differ by up to 0.04 eV, and mostly by under 0.01, so a shift of under 0.1 eV means little. Searching 61 defects again, with three times the random moves, found a lower state at 7 of their 183 stable charges (4%).", "notes": ["With one k-point, atoms that should be alike beside a deep defect in silicon can differ in their places and shifts, and the most shifted of them is the one given. This host has shown the same error."], "lines": [{"line": "Te 3d", "atom": "Te1", "which": "the defect's own Te", "neighbours_in_r²SCAN": "3 Ga at 2.61 Å and 1 Zn at 2.65 Å", "Bader_charge_in_r²SCAN_e": -0.49, "against": "the line of Te_P(+1) in the same crystal", "shift_eV": {"r²SCAN": -0.52, "HSE06": -0.53, "PBEsol": -0.48}, "agreement_between_methods": "The three methods agree on the sign. They span 0.05 eV, or 10% of their mean size.", "parts_in_r²SCAN_eV": {"initial_state": -0.55, "screening": 0.03}, "alignment_and_images_included_in_r²SCAN_eV": -0.23, "reference_sites_in_r²SCAN": [{"neighbours": "4 Ga at 2.64 Å", "Bader_charge_e": -0.48}]}, {"line": "Zn 2p", "atom": "Zn2", "which": "the defect's own Zn", "neighbours_in_r²SCAN": "3 P at 2.32 Å and 1 Te at 2.65 Å", "Bader_charge_in_r²SCAN_e": 0.6, "against": "the line of Zn_Ga(-1) in the same crystal", "shift_eV": {"r²SCAN": 0.56, "HSE06": 0.57, "PBEsol": 0.52}, "agreement_between_methods": "The three methods agree on the sign. They span 0.05 eV, or 9% of their mean size.", "parts_in_r²SCAN_eV": {"initial_state": 0.52, "screening": 0.04}, "alignment_and_images_included_in_r²SCAN_eV": 0.25, "reference_sites_in_r²SCAN": [{"neighbours": "4 P at 2.35 Å", "Bader_charge_e": 0.63}]}, {"line": "Ga 2p", "atom": "Ga8", "which": "the Ga whose bonds the defect changes most, or one of several such, which is on or near a site of its own, 2.6 Å from the nearest part of the defect", "neighbours_in_r²SCAN": "3 P at 2.34 Å and 1 Te at 2.61 Å", "Bader_charge_in_r²SCAN_e": 0.76, "against": "the line of Ga in the perfect crystal", "shift_eV": {"r²SCAN": 0.21, "HSE06": 0.22, "PBEsol": 0.19}, "agreement_between_methods": "The three methods agree on the sign. They span 0.03 eV, or 15% of their mean size.", "parts_in_r²SCAN_eV": {"initial_state": 0.24, "screening": -0.03}, "alignment_and_images_included_in_r²SCAN_eV": 0.02, "reference_sites_in_r²SCAN": [{"neighbours": "4 P at 2.36 Å", "Bader_charge_e": 0.8}]}], "structure_in_r²SCAN": {"shape": "One Te lies on a 4-fold site of P, with 3 Ga at 2.61 Å and 1 Zn at 2.65 Å. One Zn lies 0.32 Å from a 4-fold site of Ga, with 3 P at 2.32 Å and 1 Te at 2.65 Å. Those two atoms are 2.65 Å apart.", "largest_force_eV_per_Å": 0.02, "triplet_above_the_closed_shell_at_this_structure_and_k_point_eV": 2.12, "nearest_and_most_shifted_atoms": {"columns": "atom, x, y and z (Å from the defect's middle), Bader charge (e), and initial-state shift (eV; Ga 2p, P 2p, Te 3d and Zn 2p) from its own site in the perfect crystal, or for one of the defect's own atoms from its reference. The initial-state shifts of Ga are rough here, with the d shell frozen, which has moved them by up to 0.6 eV, or more than their size", "rows": ["Te1 -0.764 -0.764 0.765 -0.49 -0.55", "Zn2 0.764 0.764 -0.764 +0.60 +0.52", "P3 -0.794 1.975 -1.975 -0.81 -0.33", "P4 1.975 1.976 0.793 -0.81 -0.34", "P5 1.975 -0.793 -1.976 -0.81 -0.34", "Ga6 0.717 -2.286 2.286 +0.76 +0.22", "Ga7 -2.286 -2.285 -0.718 +0.76 +0.22", "Ga8 -2.287 0.718 2.286 +0.76 +0.22", "Ga9 0.561 3.322 -3.322 +0.80 -0.14", "Ga10 3.323 3.323 -0.560 +0.80 -0.14", "Ga11 3.323 0.560 -3.323 +0.80 -0.14", "Ga12 3.318 0.605 2.132 +0.80 -0.05", "Ga13 3.318 -2.132 -0.605 +0.80 -0.05", "Ga14 -2.132 3.318 -0.605 +0.80 -0.05", "Ga15 0.604 3.319 2.132 +0.80 -0.05", "Ga16 -2.132 0.604 -3.319 +0.80 -0.05"]}, "references": {"Te_P(+1)": "One Te lies on a 4-fold site of P, with 4 Ga at 2.64 Å.", "Zn_Ga(-1)": "One Zn lies on a 4-fold site of Ga, with 4 P at 2.35 Å."}, "primitive_cell_Å": ["2.7260 -2.7260 0.0000", "-2.7260 0.0000 -2.7260", "2.7260 2.7260 0.0000"], "supercell_matrix": [[-3, -6, -3], [-3, 0, 3], [-3, 0, -3]], "nearest_image_Å": 16.4}, "run_times": ["r²SCAN relaxation in VASP, with core levels and a triplet's single point, 3 runs (216 atoms): 812 to 1,368 s each on 16 vCPUs (AMD EPYC).", "r²SCAN relaxation of the perfect cell in VASP, with core levels (216 atoms): 505 s on 16 vCPUs (AMD EPYC).", "r²SCAN single point in VASP, and its Bader charges in critic2, 4 runs (216 atoms): 823 to 933 s each on 16 vCPUs (AMD EPYC, Intel Xeon).", "r²SCAN single points without a core hole and with each, in VASP, from a semilocal warm-up, 6 runs (216 atoms): 791 to 1,090 s each on 16 vCPUs (AMD EPYC, Intel Xeon).", "HSE06 single point without a core hole, in VASP, from a semilocal warm-up, 6 runs (216 atoms): 1,711 to 2,307 s each on 16 vCPUs (AMD EPYC, Intel Xeon).", "HSE06 single point with a core hole, in VASP, from a semilocal warm-up, 7 runs (216 atoms): 1,509 to 2,580 s each on 16 vCPUs (AMD EPYC, Intel Xeon).", "PBEsol single points without a core hole and with each, in VASP, from a semilocal warm-up, 6 runs (216 atoms): 366 to 710 s each on 16 vCPUs (AMD EPYC).", "PBEsol single point without a core hole, in VASP, from a semilocal warm-up (216 atoms): 176 s on 16 vCPUs (Intel Xeon)."]}